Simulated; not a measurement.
{"title": "A matched pair for the selective deposition of Mo: MoO₂Cl₂, with SiMe₂(NMe₂)₂ as the inhibitor, on Cu(111) and on HfO₂", "precursor": "MoO₂Cl₂ [dichlorodioxomolybdenum]", "inhibitor": "SiMe₂(NMe₂)₂ [bis(dimethylamino)dimethylsilane]", "co-reactant": "H₂ [hydrogen]", "series": ["Selective deposition: MoO₂Cl₂ [dichlorodioxomolybdenum], after SiMe₂(NMe₂)₂ [bis(dimethylamino)dimethylsilane], on two surfaces. The first is each member in turn, and the second is amorphous HfO₂ with 6.7 OH per nm²", "Selective deposition: each precursor, after SiMe₂(NMe₂)₂ [bis(dimethylamino)dimethylsilane], on two surfaces. The first is bare Cu(111), and the second is amorphous HfO₂ with 6.7 OH per nm²", "Selective deposition: MoO₂Cl₂ [dichlorodioxomolybdenum], after each inhibitor, on two surfaces. The first is bare Cu(111), and the second is amorphous HfO₂ with 6.7 OH per nm²"], "method": "Plane-wave PAW DFT, on periodic slabs. Learned potentials quenched any glass and proposed the poses and paths, and r²SCAN+rVV10 refined the lowest, so it gives the structures, bond lengths and charges. The other functionals' energies are single points on those structures, with hybrids only where the slab has a gap. A lower pose or path may exist, and only a few sorts of first reaction were searched. On a layer those were up to three sorts at what is left of the surface, and one attack on the inhibitor.", "known_errors": "Such calculations failed our test of whether they predict a measured selectivity. A kinetic rule, which we fixed beforehand, turned their energies into a call of growth on one surface, on the other, or with no selectivity. It was right for 22 of 50 published cases (44%), where always saying “no selectivity” is right for 25. Of the 25 selective cases it got 6 and had 3 backwards, and it called 9 of the other 25 selective. Where all the functionals agreed it was right for 19 of 38. On 24 further cases it got 11, as does that same guess. This tests the slabs, the energies and that rule together, and says nothing of any one energy's accuracy. The simpler comparisons of rates that are given here weren't tested themselves, and neither they nor the methods' agreement should be read as a forecast of whether or where a film grows. Each surface is one small, ideal patch, which is taken to stay as it is. A rate is that of the most reactive site that was found, however scarce, so a face with few such sites can seem as reactive as one with many. Steps, grain boundaries, dirt, later reactions, the precursor's decomposition in the gas and the growth of nuclei are left out, so a ratio of first steps' rates isn't a film's selectivity. This method's transition states missed our check against measurements: r²SCAN+rVV10 put 18 of 19, mostly of small molecules on silicon and metals, lower against the gas than experiments do, and was off by 0.38 eV on average (76% of their mean size, or 3.7 decades in a rate at 250 °C), and rev-vdW-DF2 by 0.30 eV (59%). A second check judged r²SCAN+rVV10's mean errors by pass marks that we fixed beforehand. Its measurements are mostly of small molecules, and its desorptions mostly of weakly bound ones, near 200 K. The 55 free-energy barriers to desorption from metals were 22% off, mostly too high, which passes, but is no better than guessing one value for all (rev-vdW-DF2 was 30% off, mostly too low, and misses). Without Au and Ag r²SCAN+rVV10's error is 32%, which would miss. The 31 on bare oxides and graphite were 18% off, which passes (rev-vdW-DF2 was 29% off, and misses). The 20 prefactors of desorption were 1.5 decades off, mostly too high, which only just passes, but is no better than guessing one value for all. The 16 free-energy barriers to a first reaction on metals were 26% off, mostly too low, which misses (rev-vdW-DF2 was 26% off, mostly too low, and misses). The 14 free-energy barriers to a layer's decomposition on metals were 51% off, mostly too high, which misses, and is no better than guessing one value for all (rev-vdW-DF2 was 50% off, and misses). The worst was four times too high, in a perfect layer that left its fragments no free site, and 3 more layers gave no value. The 10 chances that a precursor reacts at a collision were 4.2 decades off, too high in 8, which misses, and is no better than guessing one value for all (rev-vdW-DF2 was 4.0 decades off, too high in 8, and misses). About half of those references are our estimates from the dose that saturates a face, whereas the calculation is for its best site. The 12 chances that H₂ or CH₄ reacts at a collision with a metal were 1.6 decades off, too high in 12, which passes (rev-vdW-DF2 was 1.0 decades off, too high in 10, and passes). The 43 full layers' densities were 27% off, which misses. On metals the outcome was right for 42 of 43 molecules that react on heating, and 18 of 27 that leave whole, which misses. Another 5 of its slowest cases hadn't ended. No rate was checked for a precursor of Mo, Ru or Hf, on a native oxide, or for any precursor on a layer.", "definitions": "Energies are electronic ones, in eV, with no zero-point term. A binding energy, a top and a reaction energy count from the surface and the molecule apart, and are negative where they lie lower. A reaction's top is its highest saddle, or what stands in for one, and its products may lie higher still. Its barrier is that top above the whole molecule's bound state, as it's given. No barrier was searched between that state and the gas or a path's start, so the desorption barrier is taken as the binding's size. A reaction's values are those of the site where its path was followed, and its product may lie lower at another. A table of the fastest reaction's rates takes each method's own fastest at each temperature. But on a layer each reaction's way in from the gas was followed too, and gives the top where it's the harder step. A layer's loss counts from the intact layer, with any co-reactant apart. It's that of one of the better-held molecules, so a weaker one may go sooner, and the last ones later. A method that has no value for it is given r²SCAN+rVV10's in the fates. Those and the uptakes are a freshly dosed layer's, before any co-reactant. A star marks what is bound to the surface, and ·H a molecule or ligand that has taken up a hydrogen.", "rates": {"about": "Rates are by transition-state theory, from each named method's energies on r²SCAN+rVV10's structures, with a value for each temperature. The spread is the range of the methods' logarithms. rev-vdW-DF2 and optB88-vdW are close kin, so their agreement shows little. Gases are ideal, with their translation, rigid rotation, symmetry number and spin. Calculated vibrations are r²SCAN+rVV10's harmonic ones, of the whole molecule and of the surface's light atoms that it engages. A small imaginary one counts as real, and any under 50 cm⁻¹ is raised to that. Vibrations from the clean face are r²SCAN+rVV10's harmonic ones for the same sort of state without the inhibitor, so they leave out any entropy that crowding takes. Estimated vibrations come from a rule of ours, which turns a gas's rigid motions into soft vibrations and is fitted to calculated ones, so their prefactors are only typical ones. On 919 calculated states, most of them outside that fit, it misses the free energy's thermal part by 12% on average (about 13-fold in a rate at 280 °C), and by far more with bulky ligands, so it's shifted to match a like calculated state where there is one. Every site is taken to cover 0.2 nm², to match the calculated one, to ignore its neighbours and to trap each molecule that strikes it while it's empty. Desorption follows from that by detailed balance. “At once” marks a constant over kT/h, about 10¹³ s⁻¹, where this theory fails and no spread is given. A reaction's rate is how fast an unreacted site is converted for good, if that were its only reaction. A product can fall back until its by-product leaves, or until a further step uses it up, which is assumed to take a second. Only the time that a site spends unreacted is counted, so a rate can exceed that step's. A layer's group that leaves as a molecule counts as lost only once it's in the gas. An H atom that splits off an arriving molecule on a metal is assumed not to return. The rate includes the wait for a molecule, so it can't exceed the collisions, and methods that all reach that limit may still differ on the barrier. Tunnelling, other conformers and a weakly bound molecule's free gliding are left out, so the spread isn't the whole error. These are single steps on an ideal face, and not rates of growth.", "celsius": [250, 400, 550], "pressures_Pa": {"precursor": 10, "inhibitor": 100, "co-reactant": 100}}, "surfaces": {"Cu(111)": {"is": "bare Cu(111)", "work_function_eV": {"r²SCAN+rVV10": 4.93}}, "HfO₂": {"is": "amorphous HfO₂ with 6.7 OH per nm²", "note": "This is one patch of 1.2 nm² of one glass, whose sites differ from each other and from other patches'.", "slab's_band_edges_from_the_vacuum_eV": {"r²SCAN+rVV10": {"highest_filled": -5.69, "lowest_empty": -1.4}, "HSE06-D3(BJ)": {"highest_filled": -6.39, "lowest_empty": -1.07}}}}, "precursor_on_the_clean_surfaces": {"Cu(111)": {"cell": "0.88 nm², 64 atoms before the gas, 4×4 k-points and 540 eV", "whole_molecule": {"held_by": "3 bonds between its Mo and the face's Cu, 2 bonds between its O and the face's Cu and 3 bonds between its Cl and the face's Cu", "shortest_distances_Å": {"its Mo to the face's Cu": 2.62, "its O to the face's Cu": 2.05, "its Cl to the face's Cu": 2.49}, "its_most_stretched_bond": "Mo–Cl, by 16%", "bader_charge_of_the_bound_molecule_e": -0.77, "binding_energy_eV": {"r²SCAN+rVV10": -1.45, "rev-vdW-DF2": -0.88, "optB88-vdW": -0.93, "spread": "0.57 eV (39%)"}, "vibrations": "calculated", "desorption": {"log10_prefactor_per_second_at_400_C": 16.4, "log10_rate_constant_per_second": {"r²SCAN+rVV10": [3.7, 6.5, 8.3], "rev-vdW-DF2": [9.2, 10.8, 11.8], "optB88-vdW": [8.7, 10.4, 11.5], "spread": [5.5, 4.3, 3.5]}}}, "fastest_reaction_by_r²SCAN+rVV10_at_400_C": {"equation": "MoO₂Cl₂ → MoO₂Cl* + Cl* (one of its paths)", "doubts": ["Some of these results are doubtful; see the notes after them."], "sort": "a reaction in which its Mo–Cl bond parts", "lengths_at_its_top_Å": {"Mo–Cl, parting": 3.19}, "bader_charge_of_the_gas's_atoms_at_its_end_e": -0.9, "reaction_energy_eV": {"r²SCAN+rVV10": -1.91, "rev-vdW-DF2": -1.23, "optB88-vdW": -1.27, "spread": "0.68 eV (36%)"}, "vibrations": "calculated", "log10_prefactor_per_second_at_400_C": 12.2, "notes_on_the_results": {"doubts": ["By r²SCAN+rVV10 at 400 °C its product mostly falls back, so its rate rests on the assumed further step, and would be higher if that is quicker, as when its parts move apart on the metal or one of them desorbs.", "Its reaction energy is that of a lower form of the product, to which no way was calculated."]}}, "other_reactions": [{"equation": "MoO₂Cl₂ → MoO₂Cl* + Cl* (one of its paths)", "doubts": ["Some of these results are doubtful; see the notes after them."], "r²SCAN+rVV10": {"reaction_energy_eV": -1.89}, "notes_on_the_results": {"doubts": ["At 400 °C its product mostly falls back.", "Its reaction energy is that of a lower form of the product, to which no way was calculated."]}}]}, "HfO₂": {"cell": "1.19 nm², 105 atoms before the gas, 1×1 k-points and 540 eV", "doubts": ["Some of these results are doubtful; see the notes after them."], "whole_molecule": {"held_by": "2 bonds between its Mo and the face's O, 1 bond between its O and the face's Hf, 1 hydrogen bond between its Cl and the face's H and 1 hydrogen bond between its O and the face's H", "shortest_distances_Å": {"its Mo to the face's O": 2.07, "its O to the face's Hf": 2.21, "its Cl to the face's H": 2.14}, "its_most_stretched_bond": "Mo–Cl, by 9%", "bader_charge_of_the_bound_molecule_e": -0.22, "binding_energy_eV": {"r²SCAN+rVV10": -1.92, "rev-vdW-DF2": -1.5, "optB88-vdW": -1.7, "HSE06-D3(BJ)": -1.88, "ωB97M-V": -1.86, "spread": "0.42 eV (22%)"}, "vibrations": "calculated", "desorption": {"log10_prefactor_per_second_at_400_C": 18.1, "log10_rate_constant_per_second": {"r²SCAN+rVV10": [0.8, 4.7, 7.1], "rev-vdW-DF2": [4.8, 7.8, 9.7], "optB88-vdW": [3.0, 6.4, 8.5], "HSE06-D3(BJ)": [1.3, 5.0, 7.4], "ωB97M-V": [1.4, 5.1, 7.5], "spread": [4.0, 3.1, 2.6]}}}, "fastest_reaction_by_r²SCAN+rVV10_at_400_C": {"equation": "O–H* + MoO₂Cl₂ → O–MoO₂Cl* + HCl", "doubts": ["Some of these results are doubtful; see the notes after them."], "sort": "exchange of its Cl with the face's O–H", "lengths_at_its_top_Å": {"O–H, parting": 1.37, "H–Cl, forming": 1.44, "Mo–O, forming": 1.89}, "reaction_energy_with_the_by_product_in_the_gas_eV": {"r²SCAN+rVV10": -1.02, "rev-vdW-DF2": -0.77, "optB88-vdW": -0.89, "HSE06-D3(BJ)": -1.1, "ωB97M-V": -1.01, "spread": "0.33 eV (32%)"}, "the_same_with_the_product_settled_to_a_lower_form_which_the_rates_do_not_use_eV": {"r²SCAN+rVV10": -1.22, "rev-vdW-DF2": -0.93, "optB88-vdW": -1.05, "HSE06-D3(BJ)": -1.31, "ωB97M-V": -1.21, "spread": "0.38 eV (31%)"}, "desorption_barrier_of_the_by_product_eV": {"r²SCAN+rVV10": 0.36, "rev-vdW-DF2": 0.33, "optB88-vdW": 0.36, "HSE06-D3(BJ)": 0.38, "ωB97M-V": 0.28, "spread": "0.10 eV (28%)"}, "vibrations": "calculated", "log10_prefactor_per_second_at_400_C": 12.4, "notes_on_the_results": {"doubts": ["An approximate top stands in for its transition state, so its rate is rough.", "Its top is a saddle that a separate search of ours found, and wasn't converged again here."]}}, "other_reactions": [{"equation": "MoO₂Cl₂ → MoO₂Cl* + Cl*", "doubts": ["Some of these results are doubtful; see the notes after them."], "r²SCAN+rVV10": {"reaction_energy_eV": -1.87}, "notes_on_the_results": {"doubts": ["At 400 °C its product mostly falls back.", "One of its bonds parts where no saddle was located, so its saddle is that of another stage.", "Its saddle is very loose, or another motion's."]}}, {"equation": "O–H* + MoO₂Cl₂ → O–MoOCl₂(OH)*", "doubts": ["Some of these results are doubtful; see the notes after them."], "r²SCAN+rVV10": {"reaction_energy_eV": -1.96}, "notes_on_the_results": {"doubts": ["At 400 °C its product mostly falls back.", "Its reaction energy is that of a lower form of the product, to which no way was calculated."]}}], "notes_on_the_results": {"doubts": ["D3's coefficients for Mo switch near these structures, by a step of about 0.09 eV for each such atom, so HSE06-D3(BJ)'s values are less sure."]}}}, "inhibitor_on_the_clean_surfaces": {"Cu(111)": {"cell": "0.88 nm², 64 atoms before the gas, 4×4 k-points and 510 eV", "whole_molecule": {"held_by": "no bond or hydrogen bond, going by distances", "shortest_distances_Å": {"its N to the face's Cu": 2.35}, "its_most_stretched_bond": "Si–N, by 3%", "bader_charge_of_the_bound_molecule_e": 0.01, "binding_energy_eV": {"r²SCAN+rVV10": -1.16, "rev-vdW-DF2": -0.77, "optB88-vdW": -0.94, "spread": "0.39 eV (34%)"}, "vibrations": "calculated", "desorption": {"log10_prefactor_per_second_at_400_C": 19.4, "log10_rate_constant_per_second": {"r²SCAN+rVV10": [9.4, 11.7, 13.0], "rev-vdW-DF2": ["at once", "at once", "at once"], "optB88-vdW": [11.5, "at once", "at once"]}}}, "fastest_reaction_by_r²SCAN+rVV10_at_400_C": {"equation": "SiMe₂(NMe₂)₂ → C₆H₁₇N₂Si* + H*, by C–H scission", "doubts": ["Some of these results are doubtful; see the notes after them."], "sort": "scission of one of its C–H bonds", "lengths_at_its_top_Å": {"C–H, parting": 1.96}, "bader_charge_of_the_gas's_atoms_at_its_end_e": -0.38, "reaction_energy_eV": {"r²SCAN+rVV10": -0.47, "rev-vdW-DF2": -0.07, "optB88-vdW": -0.18, "spread": "0.40 eV (85%)"}, "vibrations": "calculated", "log10_prefactor_per_second_at_400_C": 15.0, "notes_on_the_results": {"doubts": ["By r²SCAN+rVV10 at 400 °C its H could return within a second, so its rate holds only if that H is carried off.", "Its reaction energy is that of a lower form of the product, to which no way was calculated."]}}, "other_reactions": [{"equation": "SiMe₂(NMe₂)₂ → SiMe₂(NMe₂)* + NMe₂*", "doubts": ["Some of these results are doubtful; see the notes after them."], "r²SCAN+rVV10": {"reaction_energy_eV": -0.65}, "notes_on_the_results": {"doubts": ["At 400 °C its product mostly falls back.", "Another proposed path, which might be lower, came to nothing in DFT.", "On its path the molecule comes near its periodic image, so the values include that contact.", "Its reaction energy is that of a lower form of the product, to which no way was calculated."]}}]}, "HfO₂": {"cell": "1.19 nm², 105 atoms before the gas, 1×1 k-points and 540 eV", "whole_molecule": {"held_by": "1 bond between its N and the face's Hf", "shortest_distances_Å": {"its N to the face's Hf": 2.64}, "its_most_stretched_bond": "Si–N, by 5%", "bader_charge_of_the_bound_molecule_e": 0.03, "binding_energy_eV": {"r²SCAN+rVV10": -1.23, "rev-vdW-DF2": -0.95, "optB88-vdW": -1.27, "HSE06-D3(BJ)": -1.35, "ωB97M-V": -1.39, "spread": "0.44 eV (36%)"}, "vibrations": "calculated", "desorption": {"log10_prefactor_per_second_at_400_C": 19.6, "log10_rate_constant_per_second": {"r²SCAN+rVV10": [9.3, 11.6, 13.1], "rev-vdW-DF2": [12.0, "at once", "at once"], "optB88-vdW": [9.0, 11.4, 12.9], "HSE06-D3(BJ)": [8.1, 10.7, 12.3], "ωB97M-V": [7.8, 10.5, 12.1], "spread": [4.2, null, null]}}}, "fastest_reaction_by_r²SCAN+rVV10_at_400_C": {"equation": "O–H* + SiMe₂(NMe₂)₂ → O–SiMe₂(NMe₂)* + HNMe₂", "sort": "exchange of its NMe₂ with the face's O–H", "lengths_at_its_top_Å": {"O–H, parting": 1.02, "H–N, forming": 1.61, "Si–O, forming": 2.42}, "reaction_energy_with_the_by_product_in_the_gas_eV": {"r²SCAN+rVV10": -1.39, "rev-vdW-DF2": -1.27, "optB88-vdW": -1.4, "HSE06-D3(BJ)": -1.47, "ωB97M-V": -1.35, "spread": "0.20 eV (14%)"}, "desorption_barrier_of_the_by_product_eV": {"r²SCAN+rVV10": 0.76, "rev-vdW-DF2": 0.74, "optB88-vdW": 0.87, "HSE06-D3(BJ)": 0.85, "ωB97M-V": 0.75, "spread": "0.13 eV (17%)"}, "vibrations": "calculated", "log10_prefactor_per_second_at_400_C": 10.9}, "other_reactions": [{"equation": "SiMe₂(NMe₂)₂ → SiMe₂(NMe₂)* + NMe₂*", "doubts": ["Some of these results are doubtful; see the notes after them."], "r²SCAN+rVV10": {"reaction_energy_eV": -0.83}, "notes_on_the_results": {"doubts": ["At 400 °C its product mostly falls back.", "Its reaction energy is that of a lower form of the product, to which no way was calculated."]}}]}}, "inhibitor_layers": {"Cu(111)": {"form": "a layer of SiC₆H₁₇N₂ from SiMe₂(NMe₂)₂, held by C–Cu bonds (SiMe₂(NMe₂)₂ → SiC₆H₁₇N₂* + ½ H₂)", "molecules_in_the_cell": 3, "molecules_per_nm2": 2.0, "height_Å": 6.1, "bonds_to_the_face": {"C–Cu": {"for_each_molecule": 1.7, "mean_Å": 2.16}, "N–Cu": {"for_each_molecule": 0.7, "mean_Å": 2.19}}, "share_of_the_face_hidden_from_above": 0.95, "widest_opening_from_above_Å": 1.1, "widest_opening_with_one_missing_Å": 5.5, "energy_of_adding_the_first_eV": {"r²SCAN+rVV10": -0.42, "rev-vdW-DF2": 0.03, "optB88-vdW": -0.05, "spread": "0.45 eV (107%)"}, "notes_on_the_results": {"doubts": ["By r²SCAN+rVV10 this form wouldn't be taken up in 100 s at 100 Pa and then stay for a second, between 100 and 300 °C, so the layer may not form.", "At 200 °C, with the inhibitor at 100 Pa and what it gives off at 0.1 Pa, this layer's free energy is about 1.4 eV a cell above that of the clean face, by r²SCAN+rVV10 and a lone molecule's thermal terms. So it would fill only with more of the inhibitor, or less of that gas."]}}, "HfO₂": {"form": "a layer of SiC₄H₁₂N from SiMe₂(NMe₂)₂, held by Si–O bonds, in place of some of the face's H (SiMe₂(NMe₂)₂ + H* → SiC₄H₁₂N* + C₂H₇N)", "molecules_in_the_cell": 2, "molecules_per_nm2": 1.7, "height_Å": 3.8, "bonds_to_the_face": {"Si–O": {"for_each_molecule": 1.0, "mean_Å": 1.63}}, "hydrogen_bonds": {"the face's O–H to its N": {"for_each_molecule": 1.0, "mean_Å": 1.73}}, "share_of_the_face_hidden_from_above": 0.65, "widest_opening_from_above_Å": 3.9, "widest_opening_with_one_missing_Å": 8.4, "face's_protons_left_in_the_cell": {"O–H": 6}, "energy_of_adding_the_first_eV": {"r²SCAN+rVV10": -1.39, "rev-vdW-DF2": -1.26, "optB88-vdW": -1.4, "HSE06-D3(BJ)": -1.47, "ωB97M-V": -1.35, "spread": "0.21 eV (15%)"}, "loss_by_heat": {"equation": "C₄H₁₂NOSi* + H* → C₄H₁₃NOSi", "note": "In r²SCAN+rVV10 its top is crossed far faster than this, and the rate is set by the escape of what leaves.", "reaction_energy_with_the_by_product_adsorbed_eV": {"r²SCAN+rVV10": 0.96, "rev-vdW-DF2": 1.02, "optB88-vdW": 0.99, "HSE06-D3(BJ)": 0.99, "ωB97M-V": 0.86, "spread": "0.16 eV (17%)"}, "reaction_energy_with_the_by_product_in_the_gas_eV": {"r²SCAN+rVV10": 2.64, "rev-vdW-DF2": 2.44, "optB88-vdW": 2.71, "HSE06-D3(BJ)": 2.67, "ωB97M-V": 2.68, "spread": "0.27 eV (10%)"}, "vibrations": "calculated", "log10_rate_per_molecule_per_second": {"r²SCAN+rVV10": [-5.6, -0.2, 3.3], "rev-vdW-DF2": [-3.6, 1.4, 4.4], "optB88-vdW": [-6.2, -0.6, 2.9], "HSE06-D3(BJ)": [-5.9, -0.3, 3.1], "ωB97M-V": [-6.0, -0.4, 3.1], "spread": [2.6, 2.0, 1.5]}}, "loss_by_H₂": {"equation": "C₄H₁₂NOSi* + H₂ → C₄H₁₃NOSi + H*", "reaction_energy_with_the_by_product_in_the_gas_eV": {"r²SCAN+rVV10": 2.49, "rev-vdW-DF2": 2.38, "optB88-vdW": 2.64, "HSE06-D3(BJ)": 2.46, "ωB97M-V": 2.4, "spread": "0.26 eV (10%)"}, "vibrations": "calculated", "log10_rate_per_molecule_per_second": {"r²SCAN+rVV10": [-14.7, -9.4, -6.4], "rev-vdW-DF2": [-13.7, -8.7, -6.2], "optB88-vdW": [-16.2, -10.5, -7.0], "HSE06-D3(BJ)": [-14.4, -9.1, -6.0], "ωB97M-V": [-13.8, -8.9, -6.4], "spread": [2.5, 1.8, 1.0]}}}}, "precursor_on_a_full_layer": {"Cu(111)": "It wasn't calculated, since this layer isn't shown to stay at any of these temperatures, by any of the methods.", "HfO₂": {"note": "These take the layer as given, though r²SCAN+rVV10 doesn't show it to stay at 550 °C.", "cell": "1.19 nm², with 139 atoms in the slab and its layer, 1×1 k-points and a cutoff of 540 eV", "doubts": ["Some of these results are doubtful; see the notes after them."], "not_searched": ["The clean face's reaction O–H* + MoO₂Cl₂ → O–MoOCl₂(OH)* wasn't searched here."], "whole_molecule": {"held_by": "bonding of its Mo to the face's O, bonding of its O to the face's Hf and bonding of its Cl to the face's Hf", "shortest_distances_Å": {"its Mo to the face's O": 2.05, "its O to the face's Hf": 2.22}, "height_of_its_Mo_above_the_undisturbed_layer's_highest_heavy_atom_Å": -3.1, "bader_charge_of_the_bound_molecule_e": -0.25, "binding_energy_eV": {"r²SCAN+rVV10": -1.68, "rev-vdW-DF2": -1.36, "optB88-vdW": -1.65, "HSE06-D3(BJ)": -1.73, "spread": "0.37 eV (22%)"}, "vibrations": "estimated", "desorption": {"log10_prefactor_per_second_at_400_C": 18.8, "log10_rate_constant_per_second": {"r²SCAN+rVV10": [2.7, 6.3, 8.6], "rev-vdW-DF2": [5.8, 8.7, 10.6], "optB88-vdW": [3.0, 6.6, 8.8], "HSE06-D3(BJ)": [2.2, 6.0, 8.3], "spread": [3.6, 2.7, 2.3]}}}, "other_reactions": [{"equation": "MoO₂Cl₂ → MoO₂Cl* + Cl*", "doubts": ["Some of these results are doubtful; see the notes after them."], "notes_on_the_results": {"doubts": ["Its top is a constrained structure, and no saddle.", "At 400 °C its product mostly falls back.", "No top was located before its product, and none is given. A constrained structure beyond that product stands in for one in its rates, which would be about the same without it.", "Other bonds changed too, or an inhibitor was pushed up, and the energies include that."]}}, {"equation": "O–[C₄H₁₂NSi]* + MoO₂Cl₂ → O–MoOCl₂(O[C₄H₁₂NSi])*, where the inhibitor's group is in square brackets", "doubts": ["Some of these results are doubtful; see the notes after them."], "notes_on_the_results": {"doubts": ["Its saddle wasn't followed down to the reactants and the products."]}}], "notes_on_the_results": {"doubts": ["Other bonds changed too, or an inhibitor was pushed up, and the energies include that.", "D3's coefficients for Mo switch near these structures, by a step of about 0.13 eV for each such atom, so HSE06-D3(BJ)'s values are less sure."]}}}, "precursor_on_a_layer_with_one_molecule_missing": {"Cu(111)": "It wasn't calculated, since this layer isn't shown to stay at any of these temperatures, by any of the methods.", "HfO₂": {"note": "These take the layer as given, though r²SCAN+rVV10 doesn't show it to stay at 550 °C.", "cell": "1.19 nm², with 122 atoms in the slab and its layer, 1×1 k-points and a cutoff of 540 eV", "doubts": ["Some of these results are doubtful; see the notes after them."], "not_searched": ["The clean face's reaction O–H* + MoO₂Cl₂ → O–MoOCl₂(OH)* wasn't searched here."], "whole_molecule": {"held_by": "bonding of its Mo to the face's O, bonding of its O to the face's Hf and bonding of its Cl to the face's Hf", "shortest_distances_Å": {"its Mo to the face's O": 2.06, "its O to the face's Hf": 2.21}, "height_of_its_Mo_above_the_undisturbed_layer's_highest_heavy_atom_Å": -3.0, "bader_charge_of_the_bound_molecule_e": -0.25, "binding_energy_eV": {"r²SCAN+rVV10": -1.54, "rev-vdW-DF2": -1.25, "optB88-vdW": -1.5, "HSE06-D3(BJ)": -1.58, "spread": "0.33 eV (21%)"}, "vibrations": "estimated", "desorption": {"log10_prefactor_per_second_at_400_C": 18.8, "log10_rate_constant_per_second": {"r²SCAN+rVV10": [4.1, 7.4, 9.5], "rev-vdW-DF2": [6.8, 9.5, 11.2], "optB88-vdW": [4.4, 7.7, 9.7], "HSE06-D3(BJ)": [3.7, 7.1, 9.2], "spread": [3.1, 2.4, 2.0]}}}, "other_reactions": [{"equation": "MoO₂Cl₂ → MoO₂Cl* + Cl*", "doubts": ["Some of these results are doubtful; see the notes after them."], "notes_on_the_results": {"doubts": ["Its top is a constrained structure, and no saddle.", "At 400 °C its product mostly falls back.", "No top was located before its product, and none is given. A constrained structure beyond that product stands in for one in its rates, which would be about the same without it."]}}, {"equation": "O–[C₄H₁₂NSi]* + MoO₂Cl₂ → O–MoO₂Cl* + [C₄H₁₂NSi]Cl, where the inhibitor's group is in square brackets", "r²SCAN+rVV10": {"reaction_energy_with_the_by_product_in_the_gas_eV": 0.17}}], "notes_on_the_results": {"doubts": ["Other bonds changed too, or an inhibitor was pushed up, and the energies include that.", "D3's coefficients for Mo switch near these structures, by a step of about 0.12 eV for each such atom, so HSE06-D3(BJ)'s values are less sure."]}}}, "comparison": {"about": "These are calculated steps on ideal slabs, and no forecast of whether or where a film grows, even where the methods agree. A rule that we built on such steps called 22 of 50 published cases of selective deposition rightly (44%), where always saying “no selectivity” gets 25. What follows comes from the same states as the rates above. The precursor's uptake is how often an empty site gains it for at least a second. Where the bound molecule stays that long, every collision is assumed to count, less any that a calculated saddle before that state turns back. Otherwise it's the collisions times the chance of its likeliest reaction that leaves its central atom there. It has a range where a product can fall back or carry that atom off, or where the whole molecule, if it ignored its neighbours, would fill most sites but leaves within a second, as the further step that uses that state up takes a second or no time. Where r²SCAN+rVV10 has a by-product leave within that second, its calculated exit is the further step, and gives no range. By our own criterion the inhibitor stays where a lone molecule takes the layer's form within 100 s at 100 Pa, and then can't return to the gas within a second. A form that loses an H to a metal, or an acidic one to a bare metallic nitride's N or a metal's adsorbed O (whose hop to the metal is assumed), stays instead unless it's over 0.2 eV uphill in free energy, with that H adsorbed or gone as H₂ at 0.1 Pa, and always where we lack the H's energy. The layer is then taken to be complete, unless heat removes one of its molecules, or takes one over the top of a scission on a metal (other than a β hydrogen's), within a second, which may only thin it, and the precursor then has no rate. Nor has it where a form that wouldn't last crosses such a top, or loses one of two fragments other than H, sooner than it returns to the gas. Otherwise, where no form stays the surface is taken to be clean, though a few molecules may still break there, and where only another form does, whose layer wasn't calculated, the precursor has no rate. A layer is full by our own cut-off on what a further molecule gains, and a missing molecule's site is as it was before the inhibitor came. Further bonds, cross-links and reactions of a molecule's leftover ligands are left out, and only a few sorts of loss were searched. A form that has given off a by-product is assumed not to return, though on a hydroxylated oxide it might, by taking a neighbouring OH's proton.", "the_inhibitor's_fate": {"Cu(111)": {"r²SCAN+rVV10": ["doesn't stay", "doesn't stay", "doesn't stay"], "rev-vdW-DF2": ["doesn't stay", "doesn't stay", "doesn't stay"], "optB88-vdW": ["doesn't stay", "doesn't stay", "doesn't stay"]}, "HfO₂": {"r²SCAN+rVV10": ["stays", "stays", "thins or decomposes"], "rev-vdW-DF2": ["stays", "thins or decomposes", "thins or decomposes"], "optB88-vdW": ["stays", "stays", "thins or decomposes"], "HSE06-D3(BJ)": ["stays", "stays", "thins or decomposes"], "ωB97M-V": ["stays", "stays", "thins or decomposes"]}}, "log10_of_the_precursor's_uptake_on_Cu(111)_over_that_on_HfO₂": {"without the inhibitor": {"r²SCAN+rVV10": [-0.1, "-3.3 to 0.0", "-5.7 to 0.0"], "rev-vdW-DF2": ["-6.0 to 0.0", "-8.4 to -0.1", "-9.8 to -0.4"], "optB88-vdW": ["-5.7 to 0.0", "-8.2 to -0.1", "-9.7 to -0.3"], "spread": [5.9, 5.1, 4.1]}}, "at_400_C": {"the inhibitor": "By r²SCAN+rVV10, on Cu(111) the inhibitor doesn't stay, and on HfO₂ it stays. On HfO₂ heat removes a better-held molecule of the layer in about 10^0 s (C₄H₁₂NOSi* + H* → C₄H₁₃NOSi, +2.6 eV). What that leaves can differ from the calculated gap. On HfO₂ one more molecule would still lower the free energy, by about 0.7 eV, so a real layer may be denser, and may block better. On HfO₂ each of its molecules keeps a reactive group on its Si, whose further reactions are left out. By rev-vdW-DF2, on HfO₂ it thins or decomposes.", "without the inhibitor": "By r²SCAN+rVV10, on Cu(111) the precursor is taken up by reacting (MoO₂Cl₂ → MoO₂Cl* + Cl* (one of its paths)), at about 10^1 s⁻¹, or at about 10^4 s⁻¹ if that product, which can fall back, is used up at once. On HfO₂ the precursor is taken up by reacting (O–H* + MoO₂Cl₂ → O–MoO₂Cl* + HCl), at very roughly 10^4 s⁻¹. On HfO₂ the top is approximate, so the rate is rough. Its calculated uptake is left undecided between the two by all 3 methods. It's over 1 s⁻¹ on both by r²SCAN+rVV10."}}}